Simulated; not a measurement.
{"formula": "Ca3Ti2O7", "space_group": "Cmc2_1", "property": "band gap under pressure", "method": {"name": "r²SCAN, from cells of slightly less and more volume with the shape and atoms relaxed, at 0 K", "program": "dft", "known_error": "In our tests of r²SCAN on nine mostly stiff crystals without moments, the gap's dE/d ln V was on average 1.0 eV from the measured one and its dE/dP 7 meV per GPa, though a soft crystal's error per GPa can be many times that."}, "notes": ["The remaining notes are on the crystal's structure and ground state.", "The gap in r²SCAN is typically 20 to 30% too narrow, by our tests."], "caution": "Some of these results are doubtful; see the notes after them.", "structure": {"cell": {"a": 19.387, "b": 5.406, "c": 5.451}, "sites": [["Ca", "4a", 0, 0.2463, 0], ["Ca", "8b", 0.1876, 0.2415, 0.076], ["Ti", "8b", 0.0996, 0.2499, 0.5438], ["O", "4a", 0, 0.3214, 0.5517], ["O", "8b", 0.0843, 0.0388, 0.2446], ["O", "8b", 0.1121, 0.4601, 0.8241], ["O", "8b", 0.1976, 0.1862, 0.5164]], "relaxed_in": "r²SCAN", "starting_structure": "a calculated one from the Materials Project"}, "values": {"gap_slope_with_pressure_meV_per_GPa": null, "gap_slope_with_log_volume_eV": null, "least_direct_gap_slope_with_log_volume_eV": null, "hydrostatic_bulk_modulus_GPa": 155}, "ground_state": {"method": "r²SCAN", "program": "dft", "energy_above_hull_meV_per_atom": 11, "band_gap_eV": 2.9, "magnetic_order": "none"}, "notes_on_the_results": {"notes": ["With 2% less and more volume (steps of 0.02 in ln V), and the shape and atoms relaxed, the pressure changes by +3.34 and −2.88 GPa, which is a bulk modulus of 155 GPa. Each 1% of volume changes a by 0.23%, b by 0.34% and c by 0.43%.", "The r²SCAN gap changes by +28 meV when squeezed and by +24 meV when stretched. Those make no single slope. The squeezed side alone gives a dE/d ln V of −1.38 eV and the stretched side 1.21, and neither counts as a result.", "The least direct gap changes by +11 meV when squeezed and by +40 meV when stretched. Those make no single slope. The squeezed side alone gives a dE/d ln V of −0.56 eV and the stretched side 2.01, and neither counts as a result."]}, "run_times": {"this_property": ["r²SCAN relaxation in a fixed cell, 6 runs (24 atoms, 189 k-points): from 25 s (3 steps) to 3.0 min (8 steps) on 16 vCPUs, summing to 9.8 min.", "r²SCAN single point with band energies, 3 runs (24 atoms, 36 k-points, bands at 37 k-points): 7 to 8 s each on 16 vCPUs (AMD EPYC), summing to 22 s.", "Together these used 2.7 vCPU-hours."]}}